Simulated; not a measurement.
{"formula": "Cd2SnO4", "space_group": "Pbam", "property": "relaxed structure and ground state", "method": {"name": "r²SCANh", "program": "dft", "in_general": "The crystal is relaxed with density functional theory in a plane-wave PAW code, using r²SCANh, a hybrid of r²SCAN with a tenth of exact exchange, with spin. DFT starts from a learned potential's guess (PET-MAD or PET-OMat) where that lies near the starting structure, and from the starting structure too where the guess goes far. A few collinear magnetic orders are tried wherever a moment survives, and the relaxation keeps the starting symmetry unless such an order lowers it. All this is at 0 K, for perfectly ordered crystals, without zero-point energy, spin–orbit coupling, a Hubbard U or long-range dispersion forces. Here r²SCAN relaxes each crystal first and searches its magnetic orders. r²SCANh then relaxes it again on a coarser k-mesh, and its energy is corrected to the usual mesh by the change that r²SCAN shows between the two. That leaves an error of about 2 meV per atom in an insulator, and up to 20 in a metal. Where both functionals give a crystal no moments and a gap of over 0.15 eV, and r²SCAN shows that the coarser mesh displaces its structure, that is corrected in the same way."}, "values": {"volume_Å3_per_atom": 12.56, "density_g_per_cm3": 7.7, "formation_energy_eV_per_atom": -1.542, "band_gap_eV": 1.97, "least_direct_gap_eV": 1.99, "magnetic_order": "none"}, "structure": {"cell": {"a": 5.567, "b": 9.907, "c": 3.189}, "sites": [["Cd", "4g", 0.0597, 0.3232, 0], ["Sn", "2b", 0, 0, 0.5], ["O", "4g", 0.2337, 0.0411, 0], ["O", "4h", 0.1365, 0.8086, 0.5]], "relaxed_in": "r²SCANh", "starting_structure": "a measured one from the Crystallography Open Database", "before_relaxation": {"space_group": "Pbam", "cell": {"a": 5.546, "b": 9.888, "c": 3.193}, "sites": [["Cd", "4g", 0.058, 0.32, 0], ["Sn", "2b", 0, 0, 0.5], ["O", "4g", 0.21, 0.05, 0], ["O", "4h", 0.13, 0.81, 0.5]]}}, "measured": ["Measured at an unlisted temperature: a = 5.546 Å, b = 9.888 Å and c = 3.193 Å (Trömel, Zeitschrift für anorganische und allgemeine Chemie 371, 237, 1969; COD 1522049). The relaxed volume is 0.5% larger. In the measured cell, the relaxed fractional coordinates put every atom within 0.16 Å of its measured place."], "notes_on_the_results": {"notes": ["Relaxed Cd₂SnO₄: space group Pbam, 14 atoms in the primitive cell, 12.56 Å³ per atom, 7.70 g/cm³", "Neighbours: Cd has 7 O (6 at 2.26 to 2.45 and 1 at 2.96 Å). Sn has 6 O (2 at 2.04 and 4 at 2.10 Å) [SnO₆ octahedron, angles 81 to 99°]. O1 has 2 Sn at 2.10 Å and 3 Cd (1 at 2.26, 1 at 2.45 and 1 at 2.96 Å). O2 has 1 Sn at 2.04 Å and 4 Cd at 2.33 Å. The shortest Cd–Cd distance is 3.14 Å, Sn–Sn 3.19 Å and Cd–Sn 3.41 Å.", "DFT ends in this structure both from the starting structure and from a learned potential's guess. Those two relaxations were in r²SCAN, from whose result r²SCANh went on.", "Formation energy: −1.542 eV per atom, from hcp Cd (space group P6_3/mmc), grey Sn (space group Fd-3m) and O₂ molecules.", "Magnetism: no moments.", "r²SCAN had relaxed the crystal to 12.68 Å³ per atom.", "Band gap (r²SCANh): 1.97 eV, indirect, from the zone-boundary point k = (0, 0, 0.5) to Γ. The least direct gap is 1.99 eV, at Γ. On this structure r²SCAN's gap is 1.19 eV, and its least direct gap is 1.20 eV. Here k is in the reciprocal axes of the conventional cell."]}, "run_times": {"this_calculation": ["r²SCAN single point (14 atoms, 60 k-points, spin-polarised): 15 s on 16 vCPUs (Intel Xeon).", "r²SCAN single point, 4 runs (14 atoms): from 8 s (60 k-points, spin-polarised) to 41 s (240 k-points) on 4 vCPUs, summing to 70 s.", "r²SCAN relaxation (14 atoms, 60 k-points, 5 steps): 4 s on 16 vCPUs (AMD EPYC).", "r²SCAN relaxation (14 atoms, 36 k-points, 6 steps): 10 s on 4 vCPUs (AMD EPYC 9R14).", "r²SCANh relaxation (14 atoms, 30 k-points, 5 steps): 29 s on 16 vCPUs (AMD EPYC).", "r²SCAN single point with band energies (14 atoms, 60 k-points, bands at 96 k-points): 9 s on 16 vCPUs (Intel Xeon).", "r²SCAN single point with band energies (14 atoms, 60 k-points, bands at 8 k-points): 14 s on 4 vCPUs (Intel Xeon).", "r²SCANh single point with band energies (14 atoms, 135 k-points, bands at 1 k-point): 58 s on 16 vCPUs (Intel Xeon).", "Together these used 37 vCPU-minutes."]}}